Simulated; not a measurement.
{"property": "how strain changes a hop's barrier", "host": "3C-SiC", "formula": "SiC", "defect": "an interstitial Sn", "symbol": "Sn_i", "method": "Plane-wave PAW DFT, in a supercell of 256 sites with one k-point away from Γ, Gaussian smearing of 0.01 eV and no symmetry, at 0 K and without vibrations, dispersion or spin–orbit coupling. The starts are the lowest form and the highest saddle of the lowest path for long-range travel that a search with elastic bands had found in r²SCAN, without strain and with an older build. r²SCAN relaxed the atoms to 0.005 eV/Å without strain, and to 0.01 at each strain of the series. The saddle, to twice those forces, came from a minimum-mode search that tested its curvature and order once but not its ends, and was mostly followed by relaxations across that mode and our own Newton steps along it. HSE06 and PBEsol each moved the atoms again, without strain. Each method has its own lattice and elastic constants, and its cutoff's middle is 450 eV in r²SCAN, 390 eV in HSE06 and 390 eV in PBEsol. Each relaxed cell was searched for lower electronic states. A strained one starts from the unstrained structure and magnetic order, so another form may come lower under strain. Dipoles come from the stress less the perfect supercell's, averaged over the defect's own symmetry. Charged formation energies have Kumagai and Oba's correction, with r²SCAN's static permittivity and its slope in the strain. Their dipoles take the band edge's own slope, in place of the program's estimated offset. A barrier is a plain difference of energies.", "known_error": "This kind missed its check against measurements. The main methods missed five measured migration volumes, all small, by 93% of their mean size on average. Only one was in a host with a gap, germanium, where r²SCAN has the right sign but over twice the size. No saddle's anisotropy was checked. A migration volume can depend on the supercell's size, mostly in oxides and Ge. In r²SCAN a larger supercell changed 13 of 77 migration volumes by over 10% and 0.5 Å³, with a median of 19% among those. Ten of them were among the 32 in oxides, and two among the five in Ge.", "definitions": "Strain and stress are positive in tension. The conventional cell's a lies along x and its b in the plane of x and y, and tensors are listed as xx, yy, zz, yz, xz and xy. The elastic dipole is minus the formation energy's slope in the strain, with the atoms' chemical potentials fixed. The relaxation volume is that energy's slope in the pressure, where 1 Å³ is 6.24 meV/GPa. It's the crystal's change of volume at a fixed number of sites. An atom's listed neighbours are only its nearest, and may leave out bonds that are over about a tenth longer. A charged defect's values depend on where its electrons go, and have the Fermi level tied to the valence band's top unless they name the conduction band. Where a strain splits either edge, dipoles and slopes take its mean. The barrier is the saddle's energy over the lowest form's, which needn't lie beside it, and leaves out the defect's formation. The migration dipole is the saddle's less the mean over the lowest form's orientations, and a positive migration volume means that pressure raises the barrier. Under biaxial strain the crystal is a film on the named plane with a free face, and under uniaxial stress a bar along the named direction with free sides, both by linear elasticity. Slopes are for the printed orientation under each equivalent plane or direction. The series takes at each sign the one that lowers the energy most, as if the defect could turn, and does so for the form and the saddle separately, so it gives the easiest copy of this hop, which needn't be enough for long-range travel. The barrier's slopes hold only while a strain splits the lowest form's orientations by less than kT.", "notes": ["In its lowest form the added Sn has taken a site of Si, and the atom between the sites is the Si that it ousted.", "Another saddle on the path lay within 0.15 eV of this one, and could become the highest under strain.", "This charge needn't be the stable one at a given Fermi level.", "The series changes the barrier by more than the margin at which the search met another form. No such rival was strained, so at the larger strains this needn't be the barrier to travel.", "The series has no value for the saddle at a biaxial strain of -2%, since the search left this saddle."], "host_crystal": {"space_group": "F-43m", "a_b_c_Å": {"r²SCAN": [4.357, 4.357, 4.357], "HSE06": [4.349, 4.349, 4.349], "PBEsol": [4.356, 4.356, 4.356]}, "volume_per_atom_Å3": {"r²SCAN": 10.34, "HSE06": 10.28, "PBEsol": 10.33}, "bulk_modulus_GPa": {"r²SCAN": 226, "HSE06": 232, "PBEsol": 221}, "elastic_constants_in_r²SCAN_GPa": {"C11": 413, "C12": 133, "C44": 260}, "band_gap_eV": {"r²SCAN": 1.72, "HSE06": 2.22, "PBEsol": 1.24}, "gap_under_pressure_meV_per_GPa": {"r²SCAN": -2.8, "HSE06": -2.6, "PBEsol": -4.0}}, "lowest_form": {"charge": 4, "net_spin_μB": 0, "structure_in_r²SCAN": {"point_group_within_0.04_Å": "3m", "in_words": "One Sn has 4 C at 2.07 to 2.09 Å, and lies on a site of Si, which in the perfect crystal has 4 neighbours at a mean 1.89 Å. One Si lies between the sites, with 4 C at 1.82 to 1.83 Å and 6 Si at 2.40 Å.", "nearest_atoms_Å": ["Si 1.09 1.09 -1.09", "Sn -1.09 -1.09 1.09", "C 2.16 0.04 -0.04", "C 0.04 2.16 -0.04", "C 0.04 0.04 -2.16", "C 2.15 2.15 -2.15", "C -2.29 -2.29 2.29", "C 0.10 0.10 2.32", "C -2.32 0.10 -0.10", "C 0.10 -2.32 -0.10", "Si 1.10 1.10 -3.49", "Si 1.14 -1.30 -1.14", "Si 3.49 1.10 -1.10", "Si -1.30 1.14 -1.14", "Si 1.10 3.49 -1.10", "Si 1.14 1.14 1.30"]}, "Bader_charges_and_volumes_in_r²SCAN": "Sn +1.65 e and 13.4 Å³; Si +3.06 e and 3.0 Å³; the perfect host's C -2.89 e and 16.4 Å³; the perfect host's Si +2.89 e and 4.2 Å³", "elastic_dipole_eV": {"r²SCAN": [28.3, 28.3, 28.3, 0.1, 0.1, -0.1], "HSE06": [27.6, 27.6, 27.6, 0.1, 0.1, -0.1], "PBEsol": [27.6, 27.6, 27.6, 0.1, 0.1, -0.1]}, "relaxation_volume_Å3": {"r²SCAN": 20.0, "HSE06": 19.0, "PBEsol": 20.0}, "relaxation_volume_with_the_Fermi_level_at_the_conduction_band_Å3": {"r²SCAN": 18.2, "HSE06": 17.4, "PBEsol": 17.5}}, "saddle": {"charge": 4, "net_spin_μB": 0, "structure_in_r²SCAN": {"point_group_within_0.04_Å": "m", "in_words": "One Sn lies between the sites, with 2 C at 1.94 to 1.99 Å, 2 C at 2.32 Å and 5 Si at 2.46 to 2.60 Å. One Si lies between the sites, with 2 C at 1.78 Å, 2 Si at 2.38 Å and 1 Sn at 2.46 Å. A site of Si, which in the perfect crystal has 4 neighbours at a mean 1.89 Å, is empty, with 3 C at 2.01 to 2.16 Å and 1 C at 2.46 Å from its middle. The host's other largest moves are C by 0.57 Å, C by 0.32 Å, Si by 0.31 Å and Si by 0.31 Å.", "nearest_atoms_Å": ["Si 0.35 0.35 -1.07", "Sn -0.21 -0.21 1.25", "C 1.05 -1.26 -1.35", "C -1.26 1.05 -1.35", "C -1.58 -1.58 1.19", "C 1.18 1.18 0.92", "C 0.92 -1.20 3.01", "C -1.20 0.92 3.01", "Si 2.22 -0.16 -2.46", "Si -0.16 2.22 -2.46", "Si -0.21 -2.60 2.10", "Si -2.60 -0.21 2.10", "Si 2.27 -0.11 2.04", "Si -0.11 2.27 2.04"]}, "Bader_charges_and_volumes_in_r²SCAN": "Sn +1.53 e and 12.3 Å³; Si +2.44 e and 5.7 Å³", "elastic_dipole_eV": {"r²SCAN": [35.5, 35.5, 23.8, -6.5, -6.5, 10.2], "HSE06": [34.6, 34.6, 21.4, -6.7, -6.7, 9.9], "PBEsol": [33.6, 33.6, 23.5, -7.0, -7.0, 9.6]}, "relaxation_volume_Å3": {"r²SCAN": 22.4, "HSE06": 20.9, "PBEsol": 21.9}, "relaxation_volume_with_the_Fermi_level_at_the_conduction_band_Å3": {"r²SCAN": 20.6, "HSE06": 19.2, "PBEsol": 19.3}}, "hop": {"largest_moves_between_its_ends": "Si by (0.3, 0.3, 1.7) Å and Sn by (-0.1, -0.1, 1.5) Å", "barrier_eV": {"r²SCAN": 4.87, "HSE06": 4.97, "PBEsol": 4.44}, "migration_dipole_eV": {"r²SCAN": [7.2, 7.2, -4.4, -6.5, -6.5, 10.2], "HSE06": [7.1, 7.1, -6.1, -6.7, -6.7, 9.9], "PBEsol": [5.9, 5.9, -4.1, -7.0, -7.0, 9.6]}, "migration_volume_Å3": {"r²SCAN": 2.4, "HSE06": 1.8, "PBEsol": 1.9}, "slopes_of_the_barrier": {"meV_per_%_of_biaxial_strain": {"(0 0 1)": {"r²SCAN": -173, "HSE06": -182, "PBEsol": -148}, "(0 1 0), (1 0 0)": {"r²SCAN": 19, "HSE06": 38, "PBEsol": 23}}, "meV_per_%_of_strain_under_uniaxial_stress": {"[1 1 0]": {"r²SCAN": -188, "HSE06": -190, "PBEsol": -169}, "[1 -1 0]": {"r²SCAN": 4, "HSE06": -4, "PBEsol": 12}, "[1 0 -1], [0 1 -1]": {"r²SCAN": -51, "HSE06": -42, "PBEsol": -53}, "[0 1 1], [1 0 1]": {"r²SCAN": 71, "HSE06": 83, "PBEsol": 78}}}, "classical_rates_with_an_assumed_prefactor_of_1e13_per_s": {"at_400_°C": {"log10_of_hops_per_s": {"r²SCAN": -23.4, "HSE06": -24.2, "PBEsol": -20.3}, "factor_at_1_GPa_of_pressure": {"r²SCAN": 0.78, "HSE06": 0.82, "PBEsol": 0.82}, "range_of_the_methods_in_decades": 3.9}, "at_1000_°C": {"log10_of_hops_per_s": {"r²SCAN": -6.3, "HSE06": -6.7, "PBEsol": -4.6}, "factor_at_1_GPa_of_pressure": {"r²SCAN": 0.87, "HSE06": 0.9, "PBEsol": 0.9}, "range_of_the_methods_in_decades": 2.1}}}, "agreement_of_the_methods": "Each of the defect's volumes and slopes has 3 methods. Of the 11 that aren't close to zero, they differ on the sign of 1 (the uniaxial slope for the barrier on [1 -1 0]), and their range is a median 15% of the largest size.", "series_in_r²SCAN": {"hydrostatic_pressure": {"volume_change_%": [-1.5, 0.0, 1.5], "pressure_GPa": [3.5, 0.0, -3.29], "lowest_form": {"mean_distance_from_Sn_to_its_4_nearest_C_Å": [2.077, 2.087, 2.096]}, "saddle": {"mean_distance_from_Sn_to_its_2_nearest_C_Å": [1.958, 1.965, 1.974]}, "barrier_eV": [4.913, 4.866, 4.813]}, "biaxial_strain_on_(0 0 1)_unless_another_is_named": {"strain_%": [-2.0, -1.0, 0.0, 1.0, 2.0], "stress_GPa": [-9.86, -4.76, 0.0, 4.44, 8.59], "volume_change_per_unit_strain": 1.35, "lowest_form": {"mean_distance_from_Sn_to_its_4_nearest_C_Å": [2.069, 2.078, 2.087, 2.095, 2.105]}, "saddle": {"plane": [null, "(0 1 0)", null, "(0 0 1)", "(0 0 1)"], "mean_distance_from_Sn_to_its_2_nearest_C_Å": [null, 1.961, 1.965, 1.975, 1.985]}, "barrier_eV": [null, 4.839, 4.866, 4.686, 4.493]}, "uniaxial_stress_along_[1 1 0]_unless_another_is_named": {"strain_%": [-1.0, 0.0, 1.0], "stress_GPa": [-5.02, 0.0, 4.75], "volume_change_per_unit_strain": 0.72, "lowest_form": {"direction": ["[1 1 0]", null, "[1 -1 0]"], "mean_distance_from_Sn_to_its_4_nearest_C_Å": [2.082, 2.087, 2.091]}, "saddle": {"direction": ["[0 1 1]", null, "[1 1 0]"], "mean_distance_from_Sn_to_its_2_nearest_C_Å": [1.962, 1.965, 1.976]}, "barrier_eV": [4.787, 4.866, 4.679]}}, "run_times": ["r²SCAN relaxation and search for lower states of the perfect supercell, in the DFT code (256 atoms): 128 s on 8 vCPUs (AMD EPYC).", "r²SCAN relaxation and search for lower states, in the DFT code (257 atoms): 330 s on 8 vCPUs (Intel Xeon).", "r²SCAN relaxations and searches for lower states under strain of the perfect supercell, in the DFT code, 6 runs (256 atoms): 185 to 572 s each on 8 vCPUs (AMD EPYC).", "r²SCAN relaxations and searches for lower states under strain, in the DFT code (257 atoms): 1,076 s on 8 vCPUs (AMD EPYC).", "r²SCAN saddle search and search for lower states, in the DFT code (257 atoms): 2,609 s on 8 vCPUs (Intel Xeon).", "r²SCAN saddle searches and searches for lower states under strain, in the DFT code (257 atoms): 2,773 s on 8 vCPUs (AMD EPYC).", "HSE06 relaxation and search for lower states of the perfect supercell, in the DFT code (256 atoms): 32 s on one H200.", "HSE06 relaxation and search for lower states, in the DFT code (257 atoms): 34 s on one H100.", "HSE06 saddle search and search for lower states, in the DFT code (257 atoms): 32 s on one H100.", "PBEsol relaxation and search for lower states of the perfect supercell, in the DFT code (256 atoms): 73 s on 8 vCPUs (AMD EPYC).", "PBEsol relaxation and search for lower states, in the DFT code (257 atoms): 192 s on 8 vCPUs (Intel Xeon).", "PBEsol saddle search and search for lower states, in the DFT code (257 atoms): 250 s on 8 vCPUs (AMD EPYC)."]}